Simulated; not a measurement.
{"property": "energy of a planar fault", "host": "BAs", "host_structure": "zinc-blende", "fault": "antiphase boundary on (1 1 0)", "condition": "−2% of biaxial strain", "series": ["The antiphase boundary on (1 1 0) in zinc-blende BAs, by biaxial strain"], "definition": "The energy is the excess over the perfect crystal, for each unit of the fault's area. The two elements change places across the boundary, so that as built like atoms bond, as many of each. As it relaxed, its two sides moved 0.2 Å sideways from the ideal structure's. The strain lies in the fault's plane, and the crystal is free along the normal.", "method": "r²SCAN, with plane waves and PAW, in a periodic cell of 72 atoms with no vacuum, and two boundaries in its 61 Å. Its structure was searched for in the unstrained neutral crystal. The learned potential PET-MAD relaxed 4 shaken starts, and 4 in cells doubled in the plane. r²SCAN relaxed the ideal structure, the potential's lowest and a shake of the best, with the atoms and the cell's third vector free. No atom was added or removed. The best was then shaken and relaxed again with the biaxial strain, so a quite different form that this favours would be missed. The plane waves faded out smoothly about a cutoff of 390 eV, with Gaussian smearing of 0.01 eV, and energies are taken to zero width. It was relaxed on 8×6×1 k-points, and its energy is on 14×10×1. The DFT code's search for lower electronic states ran on each final structure, and included magnetic ones. HSE06, PBEsol and LDA repeated it as single points on r²SCAN's structures, at 300, 300 and 300 eV. The structures were scaled by 0.997 for PBEsol and 0.989 for LDA, which brings the pure host to that functional's own volume. HSE06 took the coarser mesh, and its energies add r²SCAN's change from that to the finer one. TASK gave band edges alone. There is no spin–orbit coupling, and no vibration or temperature. Neighbours are listed out to 2.53 Å, or to 1.22 times the nearest one's distance if that is more.", "known_errors": "Boundaries of this sort haven't been checked against measurements. Cells half as long again moved 14 faults' energies by 1.2 mJ/m² (0.5%) on average, and at most by 9 (2.5%). A search with about three times the starts changed none of 19 boundaries drawn at random. The effect of strain or of carriers hasn't been checked against measurements.", "fault_energy_mJ_per_m2": {"r2SCAN": 351, "HSE06": 369, "PBEsol": 317, "LDA": 336}, "agreement": "The methods agree on the sign. They span 52, or 15% of their mean size.", "band_edges": {"about": "These are one-electron levels of the repeated cell, with no exciton. Each shift is from the perfect crystal's edge, aligned by the atoms' potentials midway between faults, and a narrowing over the gap means that the bands overlap. r²SCAN looked for the edges at the crystal's valleys and along lines of the plane's zone, and the other functionals took its best k-points, which are in the cell's first two reciprocal vectors. A share is a level's within 4 Å of a fault's middle, where 22% of the atoms lie. A level that the fault binds weakly or repels depends on the faults' spacing. A shift away from the gap comes from the repetition, and a lone fault has none. Against 12 measured falls of an exciton's energy at stacking faults, HSE06's narrowing had a median error of 23% (0.03 eV). It was within 15% for six of seven faults in 4H-SiC and 78% too large for the (4,1) fault, and 31 to 52% too small in GaN, ZnO and GaAs. Other boundaries' levels weren't checked. Cells half as long again moved five narrowings by 0.02 eV (14%) on average, and more than doubled 3C-SiC's, which is polar.", "HSE06": {"perfect_gap_eV": 1.535, "narrowing_eV": 0.092, "last_filled_level": {"shift_eV": 0.039, "share_near_a_fault": 0.26, "k_in_the_plane": [0.0, 0.0]}, "first_empty_level": {"shift_eV": -0.053, "share_near_a_fault": 0.75, "k_in_the_plane": [0.475, 0.0]}}, "r2SCAN": {"perfect_gap_eV": 1.077, "narrowing_eV": 0.088, "last_filled_level": {"shift_eV": 0.032, "share_near_a_fault": 0.25, "k_in_the_plane": [0.0, 0.0]}, "first_empty_level": {"shift_eV": -0.056, "share_near_a_fault": 0.76, "k_in_the_plane": [0.475, 0.0]}}, "TASK": {"perfect_gap_eV": 1.256, "narrowing_eV": 0.101, "last_filled_level": {"shift_eV": 0.026, "share_near_a_fault": 0.25, "k_in_the_plane": [0.0, 0.0]}, "first_empty_level": {"shift_eV": -0.074, "share_near_a_fault": 0.76, "k_in_the_plane": [0.475, 0.0]}}, "agreement_on_the_narrowing": "The methods agree on the sign. They span 0.013, or 14% of their mean size."}, "at_the_fault_r2SCAN": {"energy_for_each_cell_of_the_plane_meV": 340.3, "area_of_that_cell_ang2": 15.55, "on_the_coarser_mesh_mJ_per_m2": 351, "expansion_along_the_normal_ang": 0.008, "nearest_inequivalent_atoms": [{"element": "As", "height_ang": -4.27, "neighbours_ang": "2 B at 2.038, 2 B at 2.054", "bader_charge_e": -0.22}, {"element": "B", "height_ang": -4.24, "neighbours_ang": "2 As at 2.038, 2 As at 2.067", "bader_charge_e": 0.22}, {"element": "B", "height_ang": -2.58, "neighbours_ang": "3 As at 2.038, 1 As at 2.054", "bader_charge_e": 0.23}, {"element": "As", "height_ang": -2.53, "neighbours_ang": "2 B at 2.037, 1 B at 2.069, 1 B at 2.106", "bader_charge_e": -0.24}, {"element": "As", "height_ang": -0.94, "neighbours_ang": "3 B at 2.038, 1 As at 2.393", "bader_charge_e": -0.25}, {"element": "B", "height_ang": -0.75, "neighbours_ang": "1 B at 1.730, 2 As at 2.037, 1 As at 2.106", "bader_charge_e": 0.26}]}, "perfect_crystal_r2SCAN": {"space_group": "F-43m (216)", "unstrained_cell_to_which_the_indices_refer": {"a_ang": 4.785, "b_ang": 4.785, "c_ang": 4.785, "alpha": 90.0, "beta": 90.0, "gamma": 90.0}, "bulk_modulus_at_fixed_shape_and_sites_GPa": 141, "unstrained_gap_eV": 1.38, "stress_xx_yy_zz_GPa_tension_positive": [-8.6, -7.1, 0.0], "atoms": [{"element": "B", "neighbours_ang": "2 As at 2.037, 2 As at 2.060", "bader_charge_e": 0.22}, {"element": "As", "neighbours_ang": "2 B at 2.037, 2 B at 2.060", "bader_charge_e": -0.22}]}, "structure_r2SCAN": {"space_group": "Pnnm (58)", "cell_ang": [[3.316, 0.0, 0.0], [0.0, 4.689, 0.0], [0.0, 0.0, 61.274]], "atoms_ang": ["B 1.656 2.232 0.845", "As -0.001 3.416 0.845", "B -0.001 -0.112 2.546", "As 1.656 1.072 2.547", "B 1.656 2.232 4.249", "As -0.001 3.416 4.247", "B -0.001 -0.112 5.948", "As 1.656 1.072 5.951", "B 1.656 2.233 7.654", "As -0.001 3.416 7.648", "B -0.001 -0.112 9.346", "As 1.656 1.072 9.358", "B 1.656 2.231 11.068", "As -0.001 3.416 11.042", "B -0.001 -0.107 12.733", "As 1.656 1.075 12.784", "B 1.656 2.198 14.566", "As -0.001 3.365 14.371", "As -0.001 0.155 16.253", "B 1.656 1.323 16.059", "As 1.656 2.445 17.840", "B -0.001 3.628 17.892", "As -0.001 0.104 19.583", "B 1.656 1.289 19.557", "As 1.656 2.449 21.266", "B -0.001 3.632 21.279", "As -0.001 0.104 22.977", "B 1.656 1.288 22.971", "As 1.656 2.449 24.674", "B -0.001 3.633 24.677", "As -0.001 0.104 26.378", "B 1.656 1.288 26.376", "As 1.656 2.449 28.078", "B -0.001 3.632 28.079", "As -0.001 0.104 29.780", "B 1.656 1.288 29.780", "As 1.656 2.449 31.481", "B -0.001 3.632 31.482", "As -0.001 0.104 33.184", "B 1.656 1.288 33.183", "As 1.656 2.449 34.884", "B -0.001 3.632 34.886", "As -0.001 0.104 36.588", "B 1.656 1.288 36.585", "As 1.656 2.448 38.285", "B -0.001 3.632 38.291", "As -0.001 0.104 39.995", "B 1.656 1.288 39.983", "As 1.656 2.449 41.679", "B -0.001 3.634 41.705", "As -0.001 0.101 43.421", "B 1.656 1.283 43.369", "As 1.656 2.499 45.008", "B -0.001 3.667 45.203", "B -0.001 -0.147 46.695", "As 1.656 1.021 46.890", "B 1.656 2.237 48.529", "As -0.001 3.420 48.477", "B -0.001 -0.113 50.194", "As 1.656 1.072 50.220", "B 1.656 2.233 51.916", "As -0.001 3.416 51.903", "B -0.001 -0.112 53.608", "As 1.656 1.072 53.614", "B 1.656 2.232 55.314", "As -0.001 3.416 55.311", "B -0.001 -0.112 57.013", "As 1.656 1.072 57.015", "B 1.656 2.232 58.716", "As -0.001 3.416 58.715", "B -0.001 -0.112 60.417", "As 1.656 1.072 60.417"]}, "run_times": ["r²SCAN relaxation of the perfect crystal, in the DFT code (2 atoms): 7 s on 8 vCPUs (AMD EPYC).", "a search of a boundary's structures on the learned potential PET-MAD (72 atoms): 63 s on 16 vCPUs (AMD EPYC).", "r²SCAN relaxation of a fault, with single points of it and of the perfect crystal, in the DFT code (72 atoms): 1,668 s on 16 vCPUs (AMD EPYC 9755).", "r²SCAN relaxation of a fault under its strain or carriers, with single points of it and of the perfect crystal, in the DFT code (72 atoms): 541 s on 16 vCPUs (AMD EPYC).", "HSE06 single points on r²SCAN's structures, in the DFT code (72 atoms): 876 s on 32 vCPUs (Intel Xeon).", "PBEsol search for the perfect crystal's volume, in the DFT code (2 atoms): 7 s on 8 vCPUs (AMD EPYC).", "PBEsol single points on r²SCAN's structures, in the DFT code, 2 runs (72 atoms): 78 to 93 s each on 16 vCPUs (AMD EPYC, Intel Xeon).", "LDA search for the perfect crystal's volume, in the DFT code (2 atoms): 5 s on 8 vCPUs (Intel Xeon).", "LDA single points on r²SCAN's structures, in the DFT code, 2 runs (72 atoms): 90 to 162 s each on 16 vCPUs (Intel Xeon).", "TASK single points on r²SCAN's structures, in the DFT code, 2 runs (72 atoms): 168 to 306 s each on 16 vCPUs (AMD EPYC, Intel Xeon)."]}